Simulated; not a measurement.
{"formula": "TiZn", "space_group": "Pmma", "property": "relaxed structure and formation energy", "method": {"name": "r²SCAN", "program": "dft", "known_error": "On alloys and other crystals with few anions or none in our tests, it missed measured formation enthalpies by 0.05 eV per atom and volumes by 1.5% on average. Its competing phases and elements may have used any of our builds. Put on one zero, their energies agreed within 0.13 meV per atom in nine of ten, but about one magnetic run in fifty ended in another state."}, "notes": ["DFT took every step of the relaxation. No distortion of lower symmetry was looked for, except any that an order of spins or orbitals brings, so the crystal may be unstable against one.", "The hull is built from a list of measured and predicted phases of these elements, in the same method. Most of those were relaxed by a learned potential and then loosely by DFT, which in a few left the potential's cell as it was.", "In our tests the cohesive energies of 22 transition metals missed by 0.4 eV per atom on average, and a compound carries its elements' errors in proportion.", "The states at the Fermi level are averaged over about 0.1 eV.", "The formation energy is relative to ω-Ti (lower in r²SCAN than its usual form) and hcp Zn.", "r²SCAN can give a metal moments that are too large, or that the real one lacks, and can choose the wrong order."], "caution": "Some of these results are doubtful; see the notes after them.", "values": {"formation_energy_eV_per_atom": -0.238, "energy_above_hull_meV_per_atom": 25, "cohesive_energy_eV_per_atom": 3.32, "band_gap_eV": 0.0, "states_at_fermi_level_per_eV_per_atom": 0.56, "unenhanced_sommerfeld_coefficient_mJ_per_K2_per_mol_of_atoms": 1.33, "density_g_per_cm3": 6.07, "volume_Å3_per_atom": 15.48, "magnetic_order": "antiferromagnetic", "kind_of_order_is_decided_in_this_method": true, "net_moment_μB_per_formula_unit": 0.0, "dimensions_of_bonding": 3, "is_polar": false, "nearest_neighbours_Å": {"Ti–Zn": 2.76}, "neighbours": {"Ti": "8 Zn (6 at 2.76 and 2 at 2.81 Å) and 4 Ti (2 at 2.80 and 2 at 2.93 Å) [anticuboctahedron]", "Zn": "8 Ti (6 at 2.76 and 2 at 2.81 Å) and 4 Zn (2 at 2.76 and 2 at 2.93 Å) [anticuboctahedron]"}, "lowest_mixture_of_other_formulas": [{"formula": "Ti6Zn7", "space_group": "R-3m", "share_of_atoms": 0.722, "formation_energy_eV_per_atom": -0.252, "structure_is_from": "OQMD"}, {"formula": "Ti3Zn2", "space_group": "I4/mmm", "share_of_atoms": 0.278, "formation_energy_eV_per_atom": -0.211, "structure_is_from": "OQMD"}], "energy_above_that_mixture_meV_per_atom": 3}, "structure": {"cell": {"a": 4.458, "b": 2.929, "c": 4.742}, "sites": [["Ti", "2e", 0.25, 0, 0.1786], ["Zn", "2f", 0.25, 0.5, 0.6717]], "relaxed_in": "r²SCAN", "before_relaxation": {"source": "a calculated one from the Open Quantum Materials Database", "space_group": "Pmma", "cell": {"a": 4.506, "b": 2.921, "c": 4.662}, "sites": [["Ti", "2e", 0.25, 0, 0.1968], ["Zn", "2f", 0.25, 0.5, 0.6883]]}}, "notes_on_the_results": {"notes": ["Started from a learned potential's guess instead, DFT relaxes the crystal into another form, which isn't clearly lower.", "The crystal lies 25 meV per atom above another structure of this formula, one built by analogy with a form of TiHg, in space group P4/mmm. That structure has a formation energy of −0.263 eV per atom and 15.4 Å³ per atom, and is listed with 2 atoms in its primitive cell. On its own mesh of k-points, that structure's gap is zero in r²SCAN."]}, "run_times": {"relaxation_and_ground_state": ["The learned potential PET-MAD, first guess at the structure, which DFT may not use (4 atoms): 11 s on 4 vCPUs (Intel Xeon).", "r²SCAN single point, 22 runs: from 5 s (4 atoms, 700 k-points, light settings) to 19 s (8 atoms, 392 k-points, spin-polarised, light settings) on 4 vCPUs, summing to 4.1 min.", "r²SCAN single point, 9 runs (8 atoms, spin-polarised): from 6 s (360 k-points, light settings) to 28 s (1,700 k-points) on 16 vCPUs, summing to 99 s.", "r²SCAN relaxation, 4 runs (4 atoms): from 14 s (576 k-points, 5 steps) to 20 s (240 k-points, spin-polarised, 5 steps) on 4 vCPUs, summing to 66 s.", "r²SCAN relaxation, 7 runs: from 9 s (4 atoms, 600 k-points, spin-polarised, 4 steps) to 31 s (8 atoms, 1,700 k-points, spin-polarised, 5 steps) on 16 vCPUs, summing to 2.2 min.", "r²SCAN single point with band energies (8 atoms, 1,700 k-points, bands at 302 k-points, spin-polarised): 19 s on 16 vCPUs (AMD EPYC).", "Together these used 88 vCPU-minutes."]}}